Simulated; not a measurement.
{"formula": "CrSnSe2", "space_group": "P1", "property": "Bader charges", "method": {"name": "r²SCAN, with Bader's analysis of the density", "program": "our DFT code", "known_error": "In our tests on over 100 crystals, our DFT code's and VASP's mean charges of an element differed by 0.01 e in the median, and by about 0.3 e at most, in perchlorates, where our DFT code's match a calculation with all the electrons."}, "notes": ["Sites are numbered by element in the order of the structure's list, and are given only where an element's atoms differ by 0.05 e or more.", "A Bader charge is not an oxidation state: in a salt it's usually smaller, and in an alloy it also counts how the atoms share the space.", "Our own script averages the atoms' charges, and gives any maximum of the density on a bond between two like atoms of a non-metal or metalloid to those atoms.", "The values leave out spin–orbit coupling.", "The remaining notes are on the crystal's structure and ground state.", "r²SCAN can choose the wrong magnetic order, or give one to a crystal that really has none."], "caution": "The crystal's structure or ground state is in some doubt; see the notes after the results.", "values": {"mean_charges_e": {"Cr": 1.04, "Sn": 0.76, "Se": -0.9}, "charges_of_unlike_sites_e": {"Sn1": 0.64, "Sn2": 0.88, "Se1": -0.84, "Se2": -0.91, "Se3": -0.91, "Se4": -0.95}, "mean_basin_volumes_Å3": {"Cr": 11.9, "Sn": 28.7, "Se": 29.8}}, "structure": {"cell": {"a": 3.673, "b": 6.603, "c": 8.931, "alpha": 76.98, "beta": 78.25, "gamma": 73.91}, "sites": [["Cr", "1a", 0, 0, 0], ["Cr", "1a", 0.1145, 0.6026, 0.1653], ["Sn", "1a", 0.3087, 0.6487, 0.825], ["Sn", "1a", 0.6922, 0.1501, 0.4596], ["Se", "1a", 0.0412, 0.4525, 0.4612], ["Se", "1a", 0.4603, 0.8759, 0.2038], ["Se", "1a", 0.5813, 0.0361, 0.7984], ["Se", "1a", 0.7711, 0.389, 0.0631]], "relaxed_in": "r²SCAN", "starting_structure": "a calculated one from the Alexandria database"}, "ground_state": {"method": "r²SCAN", "program": "our DFT code", "energy_above_hull_meV_per_atom": 117, "magnetic_order": "antiferromagnetic"}, "notes_on_the_results": {"notes": ["The remaining notes are on the crystal's structure and ground state.", "The crystal's relaxation began in space group Cm with 8 atoms in the primitive cell, and didn't keep that symmetry.", "Without a U, the gap in r²SCAN of a compound with moments on an open d shell can be several times too narrow."]}, "run_times": {"this_property": ["Our DFT code, r²SCAN single point with Bader charges (16 atoms, 120 k-points, spin-polarised): 59 s on 16 vCPUs (AMD EPYC)."]}}